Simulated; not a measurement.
{"formula": "Ba3SrSn2", "space_group": "Ibam", "property": "Mössbauer parameters", "of": {"nucleus": "119Sn"}, "method": {"name": "r²SCAN", "program": "dft", "known_error": "In our tests its isomer shifts missed 27 measured ones by 0.12 mm/s on average, and its splittings were typically a quarter off, and too large for tin(II)."}, "notes": ["The parameters are for atoms at rest. Velocities are for the γ ray of 23.87 keV. The splitting has the sign of eQVzz, for the excited level's tabulated quadrupole moment Q of −132 mb (Stone, IAEA, INDC(NDS)-0833, 2021).", "The isomer shift is against CaSnO₃ or SnO₂, from the density at the nucleus by a straight line that is fitted to the measured shifts of 27 sites. How well it ranks similar crystals hasn't been tested.", "Spin–orbit coupling is left out, which can move the gradients at and beside Sn. In our tests it moved some heavy elements' by next to nothing, and Bi's in Bi₂Se₃ by over half.", "The remaining notes are on the crystal's structure and ground state.", "The ground state's two gaps alone don't show whether spin–orbit coupling has inverted the bands."], "caution": "The crystal's structure or ground state is in some doubt; see the notes after the results.", "structure": {"cell": {"a": 7.853, "b": 17.577, "c": 7.721}, "sites": [["Ba", "4a", 0, 0, 0.25], ["Ba", "8j", 0.2313, 0.3152, 0], ["Sr", "4b", 0.5, 0, 0.25], ["Sn", "8j", 0.2376, 0.6201, 0]], "relaxed_in": "r²SCAN", "starting_structure": "a calculated one from the Alexandria database"}, "values": {"sites": {"Sn": {"isomer_shift_mm_per_s": 1.91, "quadrupole_splitting_mm_per_s": -0.23, "Vzz_1e21_V_per_m2": 2.79, "asymmetry": 0.04, "Vzz_axis": "at 36° to its shortest bond (to Sr)"}}}, "ground_state": {"method": "r²SCAN", "program": "dft", "energy_above_hull_meV_per_atom": 66, "magnetic_order": "none"}, "notes_on_the_results": {"notes": ["By Löwdin's projections, Sn's valence shell holds 1.39 s and 3.33 p electrons, of which the p orbital along the axis of Vzz holds 1.09 electrons, and the two across it 1.12 each on average. These counts move charge from anions to cations, so they compare only between sites with like neighbours, and to about 0.03 electron. In our tests an imbalance of under 0.2 electron followed the gradient poorly. In a few test crystals an s electron was worth about +3.6 mm/s of shift, and a p electron −0.4.", "The remaining notes are on the crystal's structure and ground state.", "In r²SCAN, a gap as narrow as this crystal's is often half the real one, or less."]}, "run_times": {"this_property": ["r²SCAN single point with electric field gradients (12 atoms, 75 k-points): 21 s on 4 vCPUs (AMD EPYC).", "r²SCAN single point (12 atoms, 75 k-points): 26 s on 4 vCPUs (AMD EPYC).", "Together these used 3.1 vCPU-minutes."]}}